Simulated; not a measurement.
{"formula": "Li2PdO2", "space_group": "Immm", "property": "point defect", "of": {"defect": "F on O's site"}, "method": {"name": "r²SCAN supercell at one k-point, searched from several starting structures in PBEsol, corrected for its size, and set against HSE06's band edges", "program": "VASP 6.6.1, with our DFT code for the band edges and the permittivity, and pydefect 0.10.1 for the correction"}, "notes": ["Charges from +1 to −1 were calculated, in a supercell of 80 atoms whose images lie 9.6 Å apart. There, at one mean-value k-point, away from Γ, VASP relaxed twelve defect structures with PBEsol, and then, with r²SCAN, the best at each charge that the defect held. A relaxation stops, often at its first step in the second functional, once it is predicted to gain under 4 meV more in the first or 8 meV in the second, and that gain is counted. One that runs out of steps may have up to 50 meV left. The size correction (after Kumagai and Oba) uses a static permittivity of 5.7 to 14.4 by axis.", "F₂ and O₂ are taken as no richer than at 1000 K and 1 bar, and all else is at 0 K.", "Only the nearest neighbours are listed, so longer bonds may be left out. In such a compound of Pd, HSE06's gap may be too wide as well as too narrow, and the levels' depths err with it. The edges' error also passes into the formation energies of charged states, and of those with a shallow or localised carrier.", "The remaining notes are on the crystal's structure and ground state.", "In our tests on compounds of Rh, Ir, Pd, Pt or Au with oxygen or a halogen, the gap in r²SCAN was typically 30 to 50% narrower than HSE06's, which may itself be too wide."], "values": {"host_band_gap_eV": 3.2, "stable_charges": [1, 0, -1], "transition_levels": [{"charges": "+1/0", "above_valence_band_eV": 1.67, "below_conduction_band_eV": 1.52}, {"charges": "0/-1", "above_valence_band_eV": 2.27, "below_conduction_band_eV": 0.93}], "formation_energy_with_fermi_level_at_valence_band_top_eV": {"+1": 0.61, "0": 2.28, "-1": 4.55}, "formation_energy_with_fermi_level_in_mid_gap_eV": 2.21, "growth_for_these_energies": {"favours_the_defect": "most", "chemical_potentials_from_elements_at_0_K_eV": {"F": -3.86, "O": -1.26}, "in_equilibrium_with": ["elemental Pd", "solid LiF from the Materials Project"]}, "unpaired_electrons": {"+1": 0, "0": 1, "-1": 0}, "capture_of_a_carrier": {"charge_before": 0, "captures": "hole", "zero_phonon_line_eV": 1.67, "relaxation_energy_eV": 0.69, "mean_phonon_energy_meV": 49, "huang_rhys_factor": 14.2, "classical_barrier_to_nonradiative_capture_eV": 0.35, "emission_peak_if_radiative_eV": 0.99, "emission_width_at_300_K_eV": 0.5}}, "structure": {"cell": {"a": 2.991, "b": 3.743, "c": 9.203}, "sites": [["Li", "4i", 0, 0, 0.2992], ["Pd", "2a", 0, 0, 0], ["O", "4j", 0.5, 0, 0.1509]], "relaxed_in": "r²SCAN", "starting_structure": "a measured one from the Crystallography Open Database"}, "ground_state": {"method": "r²SCAN", "program": "our DFT code", "energy_above_hull_meV_per_atom": 0, "magnetic_order": "none"}, "notes_on_the_results": {"notes": ["Aligned by the mean electrostatic potential, HSE06's valence-band top lies 0.96 eV below r²SCAN's, and its conduction-band bottom 0.66 eV above r²SCAN's, whose gap is 1.57 eV with the supercell's settings. Unless it is said below, a deep level stays put while those edges move, so its depth changes by that edge's shift.", "At a charge of +1, it has 4 Li at 1.97 to 2.14 Å and 2 Pd at 2.18 Å, where O had 4 Li at 1.93 to 2.02 Å and 2 Pd at 2.04 Å. At a charge of 0, with one unpaired electron and 70% of the atoms' spin on two Pd, it has 4 Li at 1.90 Å, where O had 4 Li at 1.93 to 2.02 Å and 2 Pd at 2.04 Å (of which 2 Pd are now 2.42 Å away), and lies 0.4 Å off the site. At a charge of −1, it has 4 Li at 1.76 to 1.84 Å, where O had 4 Li at 1.93 to 2.02 Å and 2 Pd at 2.04 Å (of which 2 Pd are now 2.78 Å away), and lies 0.9 Å off the site.", "At a charge of 0 the defect can capture a hole from the valence-band top, which frees 1.67 eV. The atoms then move, by 1.8 amu^½ Å in mass-weighted distance, and give 0.69 eV to phonons, so the emission peaks at 0.99 eV. Of that relaxation, 0.18 eV is the correction for the cell's size, mostly for the ions' polarisation beyond it. The motion and its forces are only those within the cell. By the forces that set off that motion, the phonons' mean energy is 49 meV, and so the Huang–Rhys factor is 14. That makes the band 0.43 eV wide at half its height in the cold, and 0.50 eV at 300 K. The two states' parabolas cross 0.35 eV up, which is the classical barrier to capture without light. Any error in HSE06's gap passes into these energies. Stiff modes rule the phonons' mean energy, so the Huang–Rhys factor is a lower bound. The hole is taken from its band's edge, though by this method it first traps itself in this crystal, by perhaps 0.23 eV, which would lower the zero-phonon line by as much. In our tests in GaN, this method's emission peaks were 0.15 to 0.9 eV too low."], "on_the_method": {"known_error": "Twenty donors' levels were 0.15 eV from measured ones on average, but the seven deeper than 0.1 eV were 0.4 off and the worst 1.4; formation energies were 0.5 eV off for Schottky and Frenkel pairs, nearly all in halides, and a like calculation of neutral oxygen vacancies was 0.8 eV off."}}, "run_times": {"this_property": ["Our DFT code, r²SCAN single point (5 atoms, 200 k-points): 5 s on 4 vCPUs (AMD EPYC).", "Our DFT code, HSE06 single point with band energies (5 atoms, 243 k-points, bands at 6 k-points): 20 s on 16 vCPUs (AMD EPYC).", "Our DFT code, r²SCAN single point with band energies (5 atoms, 384 k-points, bands at 4 k-points): 7 s on 4 vCPUs (AMD EPYC).", "Our DFT code, r²SCAN DFPT Γ-point phonons, permittivity and Born charges with their ground state (5 atoms, 320 k-points, further k-points of its own for the field's response): 16 s on 16 vCPUs (AMD EPYC).", "pydefect, finite-size charge corrections, 13 runs: 2 to 3 s each on 4 vCPUs (AMD EPYC), summing to 35 s.", "Its runs, timed or not, include those on the perfect crystal, and any on an element, but not those behind its hull of competing phases."]}}